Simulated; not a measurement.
{"formula": "WRu2Be", "space_group": "Fm-3m", "property": "optical response and colour of a metal", "method": {"name": "r²SCAN", "program": "dft", "known_error": "In our tests on 21 metals, its reflectance near 633 nm missed the measured one by 4 percentage points in the median, but by 19 to 28 in copper, TiN and AuAl₂, and in an earlier test by 38 in VN."}, "notes": ["The spectrum is that of independent particles, without local fields or spin–orbit coupling. The free electrons' damping isn't calculated, but taken as 0.1 eV. The transitions between bands are smeared by 0.1 eV, and their lifetimes, which would smooth peaks and dips, are left out.", "A reflectance is a flat surface's at normal incidence, and the colour is that of its mirror reflection in daylight. They and ε are means over polarisations. The film is free-standing and has that mean ε, and the sunlight is AM1.5G. The sphere is far smaller than the wavelength, and a value for a range is a mean over photon energy.", "The lowest plasmon is taken as the first energy at which ε₁ rises through zero with an ε₂ under 2, or under 5 if that zero is sharp. The strongest peak of energy loss can lie far higher. Over 8 eV ε₁ often grazes zero, so the plasmon can be many eV wide, and another zero could have counted. Its energy hasn't been tested against measurement."], "values": {"unscreened_plasma_energy_of_free_electrons_eV": 2.58, "lowest_plasmon_eV": 16.71, "interband_onset_eV": null, "reflectance_percent": {"450 nm": 61, "550 nm": 59, "633 nm": 55, "650 nm": 55}, "permittivity_at_633_nm": {"ε1": 33, "ε2": 25}, "interband_ε2": {"0.5 eV": 4.9, "0.75 eV": 9.8, "1 eV": 18, "1.25 eV": 15, "1.5 eV": 17, "2 eV": 25, "3 eV": 41, "5 eV": 11}, "colour_CIELAB": {"L*": 81, "a*": -2, "b*": -3, "C*": 3}, "sunlight_absorbed_by_an_opaque_piece_percent": 44, "daylight_through_a_10_nm_film_percent": 10, "absorption_of_a_small_sphere_in_water_um2_per_um3": {"400 to 700 nm": 4.4, "700 to 1350 nm": 1.6}, "mean_interband_ε2_from_800_to_2500_nm": 14}, "structure": {"cell": {"a": 5.944}, "sites": [["W", "4a", 0, 0, 0], ["Ru", "8c", 0.25, 0.25, 0.25], ["Be", "4b", 0.5, 0.5, 0.5]], "relaxed_in": "r²SCAN", "starting_structure": "a calculated one from the Materials Project"}, "ground_state": {"method": "r²SCAN", "program": "dft", "energy_above_hull_meV_per_atom": 0, "magnetic_order": "none"}, "notes_on_the_results": {"notes": ["The mean ε₁ first rises through zero at 0.41 eV, but with an ε₂ of 14 that is too damped to count as a plasmon. The lowest zero that is sharp, or has little loss, is the plasmon at 16.71 eV.", "Up to 8 eV, the mean ε₂ of the transitions between bands has a local peak of 46 at 3.3 eV. It is already over 1 at 0.3 eV, the lowest energy that is looked at, so no onset is given. A clear window, in which it stays under 1 just above the plasmon, is looked for only where the plasmon lies under 5 eV.", "The absorption of a small sphere of it in water has no strong, clear peak between 0.5 and 5 eV, but rises to 44 μm² per μm³ by 5 eV. The sphere's plasmon needs ε₁ near −3.5 and a small ε₂."]}, "run_times": {"this_property": ["r²SCAN single point with independent-particle optics (4 atoms, 10×10×10 k-mesh, 58 bands, k·p interpolation between the k-points): 21 s on 4 vCPUs (Intel Xeon)."]}}